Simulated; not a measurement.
{"formula": "C12H6N4", "space_group": "P-1", "property": "refractive index and optical absorption", "method": {"name": "r²SCAN+rVV10 by independent particles, moved to HSE06's gap, without excitons, local fields, phonons or spin–orbit coupling", "program": "dft", "known_error": "In our tests on three crystals of molecules or rare-gas atoms the refractive index was 6 to 9% too high, partly because their relaxed cells are denser than the measured ones."}, "notes": ["Local fields, which are strong in a molecule or a molecular ion, would lower the index most along its bonds, and can halve the birefringence.", "The onsets rest on HSE06's gap, which is too narrow in such crystals, and leave out excitons, which lower a real edge and so take back much of that error, or reverse it. In our two tests, that gap lay 0.3 and 0.4 eV above the measured edge of absorption.", "Coordinates of k are in the reciprocal axes of the conventional cell.", "The remaining notes are on the crystal's structure and ground state.", "In a crystal of molecules, the gap in r²SCAN+rVV10 was typically 35 to 45% narrower than by G₀W₀ in our tests."], "values": {"refractive_index_at_long_wavelengths": 1.92, "electronic_permittivity": 3.82, "refractive_index_at_589_nm": 2.02, "refractive_index_at_589_nm_by_polarisation": {"at 27° from a": 1.53, "at 27° from b": 1.9, "at 19° from c": 2.64}, "birefringence_at_long_wavelengths": 0.894, "birefringence_at_589_nm": 1.108, "abbe_number": 11, "onset_of_direct_absorption_at_1_per_μm_eV": 3.54, "onset_above_band_gap_eV": 0.01, "onset_of_direct_absorption_at_10_per_μm_eV": 3.59, "direct_absorption_at_589_nm_per_μm": 0, "efficiency_of_an_ideal_solar_cell_0.5_μm_thick_by_direct_absorption_percent": 1.1}, "structure": {"cell": {"a": 3.67, "b": 5.735, "c": 10.878, "alpha": 94.48, "beta": 95.38, "gamma": 94.54}, "sites": [["C", "2i", 0.0288, 0.3321, 0.2359], ["C", "2i", 0.0267, 0.9619, 0.9353], ["C", "2i", 0.0822, 0.268, 0.1143], ["C", "2i", 0.133, 0.8366, 0.6954], ["C", "2i", 0.2012, 0.7823, 0.5706], ["C", "2i", 0.2342, 0.0634, 0.7527], ["H", "2i", 0.111, 0.5074, 0.2788], ["H", "2i", 0.2091, 0.3919, 0.0578], ["H", "2i", 0.361, 0.1954, 0.7003], ["N", "2i", 0.1828, 0.1243, 0.8692], ["N", "2i", 0.2636, 0.7401, 0.4695]], "relaxed_in": "r²SCAN+rVV10", "starting_structure": "a measured one from the Crystallography Open Database"}, "ground_state": {"method": "r²SCAN+rVV10", "program": "dft", "energy_above_hull_meV_per_atom": 293, "magnetic_order": "none"}, "notes_on_the_results": {"notes": ["Every transition is moved up by 0.66 eV, which makes the least direct gap 3.54 eV, as in HSE06. That is also its band gap, to within 0.02 eV.", "The transition across r²SCAN+rVV10's least direct gap, at the zone-boundary point k = (0, 0.5, 0), is allowed: its Kane energy 2|p|²/m is 3.01 eV, as a mean over polarisations.", "Some polarisation reaches 1 per μm at 3.54 eV, and at 3.82 eV all of them do, a spread of 0.28 eV. The first polarisation lies at 23° from c and the last at 15° from b, 87° apart.", "Up to 11 eV, the mean ε₂, smoothed by 0.1 eV, has 5 peaks, of which the lowest in energy and the most prominent are 11 at 3.9 eV, 2.7 at 5.4 eV, 4.0 at 6.2 eV and 3.4 at 9.2 eV.", "The mean indices, the absorption, its onsets and the efficiency are from n and k averaged over the three principal polarisations, whose permittivities are the eigenvalues of the complex tensor. The electronic permittivity is the mean of those eigenvalues in the static limit, and so needn't be the mean index squared.", "The remaining notes are on the crystal's structure and ground state.", "Its volume ends 5% smaller than in the measured structure from which it began. The calculation leaves out thermal and zero-point expansion."]}, "run_times": {"this_property": ["HSE06 single point with band energies (22 atoms, 42 k-points, bands at 8 k-points): 17 s on 16 vCPUs (AMD EPYC).", "r²SCAN+rVV10 single point with independent-particle optics (22 atoms, 80 k-points, 40-point k-mesh for the optics, 92 bands, k·p interpolation between the k-points): 20 s on 16 vCPUs (AMD EPYC).", "r²SCAN+rVV10 single point with independent-particle optics (22 atoms, 80 k-points, 1 k-point for the optics, 32 empty bands): 11 s on 16 vCPUs (AMD EPYC).", "Together these used 13 vCPU-minutes."]}}